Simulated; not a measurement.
{"formula": "In2GeTe4", "space_group": "I-4", "property": "Seebeck coefficient against doping and temperature", "of": {"carriers": "electrons"}, "method": {"name": "Boltzmann equation at a constant relaxation time, on HSE06's bands with spin–orbit coupling, as our own script fitted them to its levels and r²SCAN's", "program": "The DFT code and BoltzTraP2 26.3.1", "known_error": "In our tests on 16 doped crystals with gaps under 1 eV in r²SCAN, it missed 66 measured coefficients by 20 μV/K in the median, and nine in ten by under 70."}, "notes": ["BoltzTraP2 interpolated the bands from 432 k-points that symmetry leaves distinct, and misses further points near the edges by about 1 meV.", "Each mass is that of one parabolic band with as many electrons and the same conductivity or Seebeck coefficient. Those are of the electrons alone, and count the undoped crystal's own among them.", "The values without an axis are for grains of all orientations side by side.", "While one sign of carrier conducts, the coefficient depends on how the relaxation time changes with energy, and not on its length. The second set of values has scattering in proportion to the density of states, which in doped crystals missed measurements by more, nearly always falling short, and sometimes had the wrong sign.", "The highest power factor is sought among the dopings of 10¹⁷ to 10²¹ per cm³ that give the coefficient the carriers' own sign, and leave the Fermi level within 0.5 eV of the gap.", "Doping only moves the Fermi level in the static crystal's bands, which is crude at 10²¹ per cm³. Phonon drag and polarons are left out, and whether the crystal can be so doped or so heated isn't calculated.", "The remaining notes are on the crystal's structure and ground state.", "Without spin–orbit coupling, a narrow gap in r²SCAN+rVV10 of a compound of Sb, Te, Hg or Tl can be too wide as well as too narrow."], "caution": "Some of these results are doubtful; see the notes after them.", "structure": {"cell": {"a": 6.387, "c": 12.404}, "sites": [["In", "2a", 0, 0, 0], ["In", "2c", 0, 0.5, 0.25], ["Ge", "2b", 0, 0, 0.5], ["Te", "8g", 0.2203, 0.7337, 0.8598]], "relaxed_in": "r²SCAN+rVV10", "starting_structure": "a calculated one from the Open Quantum Materials Database"}, "values": {"net_doping_per_cm3": [1e+18, 1e+19, 1e+20, 1e+21], "seebeck_coefficient_microvolt_per_K": {"300 K": [-562, -366, -188, -61], "600 K": [-671, -473, -280, -112], "900 K": [-454, -523, -332, -150]}, "seebeck_coefficient_with_scattering_by_density_of_states_microvolt_per_K": {"300 K": [-472, -278, -112, -34], "600 K": [-590, -393, -205, -65], "900 K": [-411, -453, -265, -100]}, "seebeck_coefficient_by_axis_microvolt_per_K": {"a": {"300 K": [-560, -364, -186, -61], "600 K": [-670, -472, -280, -114], "900 K": [-434, -524, -334, -155]}, "c": {"300 K": [-568, -372, -195, -60], "600 K": [-673, -476, -282, -104], "900 K": [-525, -518, -325, -136]}}, "conductivity_over_relaxation_time_1e18_per_ohm_m_s": {"300 K": [0.05, 0.5, 4.7, 37], "600 K": [0.041, 0.41, 4.0, 33], "900 K": [0.057, 0.36, 3.5, 30]}, "conductivity_over_relaxation_time_by_axis_1e18_per_ohm_m_s": {"a": {"300 K": [0.058, 0.58, 5.4, 41], "600 K": [0.047, 0.47, 4.6, 38], "900 K": [0.066, 0.41, 4.0, 35]}, "c": {"300 K": [0.034, 0.34, 3.3, 28], "600 K": [0.03, 0.29, 2.9, 24], "900 K": [0.038, 0.25, 2.5, 21]}}, "undoped_seebeck_coefficient_microvolt_per_K": {"600 K": -176, "900 K": -104}, "undoped_seebeck_coefficient_with_scattering_by_density_of_states_microvolt_per_K": {"600 K": -234, "900 K": -99}, "undoped_seebeck_coefficient_by_axis_microvolt_per_K": {"a": {"600 K": -128, "900 K": -66}, "c": {"600 K": -354, "900 K": -255}}, "undoped_conductivity_over_relaxation_time_1e18_per_ohm_m_s": {"600 K": 0.00094, "900 K": 0.042}, "undoped_conductivity_over_relaxation_time_by_axis_1e18_per_ohm_m_s": {"a": {"600 K": 0.0011, "900 K": 0.051}, "c": {"600 K": 0.00059, "900 K": 0.025}}, "undoped_carriers_of_each_sign_per_cm3": {"600 K": 1.3e+16, "900 K": 6.8e+17}, "fermi_level_above_the_conduction_band_bottom_eV": {"300 K": [-0.1, -0.04, 0.03, 0.17], "600 K": [-0.27, -0.15, -0.02, 0.15], "900 K": [-0.44, -0.28, -0.1, 0.12]}, "conductivity_mass_in_electron_masses": {"300 K": [0.56, 0.56, 0.6, 0.77], "600 K": [0.68, 0.69, 0.7, 0.84], "900 K": [0.8, 0.8, 0.81, 0.93]}, "seebeck_mass_in_electron_masses": {"300 K": [1.7, 1.7, 1.9, 2.1], "600 K": [2.0, 2.0, 2.0, 2.1], "900 K": [2.0, 2.0, 2.0, 2.0]}, "highest_power_factor_over_relaxation_time_1e10_W_per_m_K2_s": {"300 K": 19, "600 K": 46, "900 K": 69}, "doping_at_that_power_factor_per_cm3": {"300 K": 3e+20, "600 K": 5e+20, "900 K": 8e+20}, "seebeck_coefficient_at_that_power_factor_microvolt_per_K": {"300 K": -118, "600 K": -155, "900 K": -164}, "gap_of_these_bands_eV": 0.99}, "ground_state": {"method": "r²SCAN+rVV10", "program": "dft", "energy_above_hull_meV_per_atom": 111, "magnetic_order": "none"}, "notes_on_the_results": {"notes": ["The bands are r²SCAN's, corrected by a fit to HSE06's own levels at 38 k-points. Near the edges the fit misses a point that is left out of it by about 6 meV, on average.", "The bands have a gap of 0.99 eV, against a gap of 0.72 eV in r²SCAN with spin–orbit coupling. HSE06 was made self-consistent on a thin k-mesh, which can widen a narrow gap by about 0.05 eV.", "Within 0.3 eV of their bottom, the conduction bands have minima at a point near k = (0, 0, 0.69) (2 valleys), at the zone-boundary point k = (0.5, 0.5, 0) (2 valleys), at the zone-boundary point k = (0.5, 0.5, 0.5) (2 valleys, in one spin–orbit branch, 0.04 eV higher), at a point near k = (0.22, 0.25, 0.58) (8 valleys, in one spin–orbit branch, 0.09 eV higher) and further off at other points. Here k is in the reciprocal axes of the conventional cell. Valleys with a barrier of under 15 meV between them count as one. Where the coupling parts the spins, a valley that is named for a point may lie beside it.", "The undoped crystal's own electrons and holes change the coefficient by 10 μV/K or more up to 10¹⁸ per cm³ at 900 K, and the second set's often at heavier doping and lower temperature too. Those values hang on the gap, and on giving electrons and holes the same relaxation time.", "The undoped values hang on the gap, and the coefficient above all on the assumption that electrons and holes have the same relaxation time. At 600 K they hold only for a perfect crystal, since a real one's defects can outnumber so few carriers. At 300 K the gap is too wide for the sums to give them."]}, "run_times": {"this_property": ["r²SCAN single point, 2 runs (7 atoms): 6 s (36 k-points) and 12 s (144 k-points) on 4 vCPUs (AMD EPYC).", "r²SCAN single point with band energies, 4 runs (7 atoms, 5×5×5 k-mesh): from 7 s (bands at 15 k-points) to 29 s (bands at 77 k-points) on 4 vCPUs (AMD EPYC), summing to 88 s.", "r²SCAN+SOC single point with band energies, 7 runs (7 atoms, 75 k-points): from 9 s (bands at 5 k-points) to 45 s (bands at 134 k-points) on 16 vCPUs, summing to 3.1 min.", "Gaussian-process model of a hybrid's correction to the bands, 3 runs: 2 s each on 4 vCPUs (AMD EPYC), summing to 6 s.", "HSE06+SOC single point with band energies, 2 runs (7 atoms, 16 k-points, light settings): 2.4 min (bands at 15 k-points) and 2.5 min (bands at 18 k-points) on 16 vCPUs (AMD EPYC).", "BoltzTraP2, band interpolation and Boltzmann transport (7 atoms, 16 bands, 432 irreducible k-points): 5 s on 4 vCPUs (AMD EPYC).", "BoltzTraP2, band interpolation and search for valleys (7 atoms, 16 bands, 432 irreducible k-points): 3 s on 4 vCPUs (AMD EPYC).", "Together these used 2.2 vCPU-hours."]}}